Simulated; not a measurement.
{"formula": "GaTe", "space_group": "C2/m", "property": "relaxed structure and ground state", "method": {"name": "PBE+D3", "program": "dft", "in_general": "The crystal is relaxed with density functional theory in a plane-wave PAW code, using PBE+D3, with spin. That is PBE, a GGA functional, with the D3(BJ) correction for dispersion forces. DFT starts from a learned potential's guess (PET-MAD or PET-OMat) where that lies near the starting structure, and from the starting structure too where the guess goes far. A few collinear magnetic orders are tried wherever a moment survives, and the relaxation keeps the starting symmetry unless such an order lowers it. All this is at 0 K, for perfectly ordered crystals, without zero-point energy, spin–orbit coupling or a Hubbard U.", "caveats": ["Spin–orbit coupling, which is left out, may narrow this gap. In our tests on 257 tellurides, pooled over methods from PBE and r²SCAN to hybrids and G₀W₀, it took 0.2 eV off the gap in the median, and up to 0.6."]}, "values": {"volume_Å3_per_atom": 29.63, "density_g_per_cm3": 5.53, "formation_energy_eV_per_atom": -0.314, "band_gap_eV": 0.8, "least_direct_gap_eV": 0.8, "magnetic_order": "none"}, "structure": {"cell": {"a": 17.157, "b": 4.102, "c": 10.368, "beta": 102.96}, "sites": [["Ga", "4i", 0.0636, 0, 0.0824], ["Ga", "4i", 0.2576, 0, 0.7013], ["Ga", "4i", 0.3635, 0, 0.5792], ["Te", "4i", 0.0381, 0, 0.3303], ["Te", "4i", 0.3447, 0, 0.3177], ["Te", "4i", 0.3413, 0, 0.9523]], "relaxed_in": "PBE+D3", "starting_structure": "a measured one from the Crystallography Open Database", "before_relaxation": {"space_group": "C2/m", "cell": {"a": 17.404, "b": 4.077, "c": 10.458, "beta": 104.44}, "sites": [["Ga", "4i", 0.0632, 0, 0.0827], ["Ga", "4i", 0.2589, 0, 0.6994], ["Ga", "4i", 0.3626, 0, 0.5809], ["Te", "4i", 0.0403, 0, 0.3274], ["Te", "4i", 0.3417, 0, 0.3223], ["Te", "4i", 0.3434, 0, 0.9487]]}}, "measured": ["Measured at an unlisted temperature: a = 17.404 Å, b = 4.077 Å, c = 10.458 Å and β = 104.44° (Julien-Pouzol et al., Acta Crystallographica B 35, 2848, 1979; COD 2107252). The relaxed volume is 1.1% smaller. In the measured cell, the relaxed fractional coordinates put every atom within 0.08 Å of its measured place."], "notes_on_the_results": {"notes": ["Relaxed GaTe: space group C2/m, 12 atoms in the primitive cell, 29.63 Å³ per atom, 5.53 g/cm³", "Neighbours: Ga1 has 1 Ga at 2.45 Å and 3 Te at 2.70 Å [GaTe₃, with angles of 99 and 111°]. Ga2 has 1 Ga at 2.44 Å and 3 Te (1 at 2.67 and 2 at 2.68 Å) [GaTe₃, with angles of 100 and 106°]. Ga3 has 1 Ga at 2.44 Å and 3 Te (1 at 2.66 and 2 at 2.69 Å) [GaTe₃, with angles of 99 and 106°]. Te1 has 3 Ga (2 at 2.69 and 1 at 2.70 Å). Te2 has 3 Ga (1 at 2.66 and 2 at 2.68 Å). Te3 has 3 Ga (1 at 2.67 and 2 at 2.70 Å).", "The strongest bonds, judged by their lengths, form layers, and the shortest contact between those is Te–Te at 3.78 Å.", "DFT ends in this structure both from the starting structure and from a learned potential's guess.", "Formation energy: −0.314 eV per atom, from α-Ga (space group Cmce) and trigonal Te (space group P3_121).", "Magnetism: no moments survive from a start with parallel spins.", "Band gap (PBE+D3): 0.80 eV, direct, at the zone-boundary point k = (1, 0, −0.5). Spin–orbit coupling, which is left out, may narrow this gap. In our tests on 257 tellurides, pooled over methods from PBE and r²SCAN to hybrids and G₀W₀, it took 0.2 eV off the gap in the median, and up to 0.6. Here k is in the reciprocal axes of the conventional cell."]}, "run_times": {"this_calculation": ["PBE+D3 single point, 2 runs (12 atoms, 36 k-points, spin-polarised): 20 to 21 s each on 4 vCPUs (Intel Xeon).", "PBE+D3 relaxation, 3 runs (12 atoms): from 33 s (36 k-points, 5 steps) to 4.2 min (36 k-points, 11 steps) on 4 vCPUs (Intel Xeon), summing to 6.3 min.", "PBE+D3 relaxation, 2 runs (12 atoms): 17 s (120 k-points, 2 steps) and 29 s (60 k-points, 5 steps) on 16 vCPUs.", "PBE+D3 single point with band energies (12 atoms, 60 k-points, bands at 131 k-points): 36 s on 16 vCPUs (Intel Xeon).", "PBE+D3 single point with band energies (12 atoms, 60 k-points, bands at 17 k-points): 32 s on 4 vCPUs (Intel Xeon).", "s-dftd3, D3 dispersion energies at several volumes (12 atoms): 1 s on 4 vCPUs (AMD EPYC).", "Together these used 52 vCPU-minutes."]}}